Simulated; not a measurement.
{"step": "CH3CH(CH3)OH* → CH3CH(CH3)O* + H*", "covered_by": "PF3*, 3 in the cell, or 2.9 a nm²", "face": "Ru(0001)", "about": "Part of a network of reactions for the thermal atomic layer deposition of Ru on itself. The slab was cut from the crystal at rev-vdW-DF2's lattice (a = 2.711, c = 4.276 Å), and is 6.4 Å thick, with its lowest 50% of atoms held. In rev-vdW-DF2's tests of this slab with Cl, CO and an adatom, a finer k-mesh than the energies' moved an energy of adsorption by up to 0.01 eV (0.5%), a wider cell (where the site was the same) by 0.01 eV (0.6%), and more held layers by 0.07 eV (3.3%), where the percentages are of those energies' mean size.", "method": "Plane-wave PAW DFT in our DFT code. rev-vdW-DF2 made the structures and vibrations, from starts that learned potentials proposed, and r²SCAN+rVV10, optB88-vdW and RPBE are single points on those structures. optB88-vdW is close kin to rev-vdW-DF2, so their agreement shows little. RPBE has no dispersion, so it binds large fragments too weakly, to the slab and to each other. A star marks what is adsorbed. Energies are electronic, with no zero-point energy unless they say so. PET-MAD ran with D3 dispersion. The slab is Ru64, with its lowest 32 atoms held, in a cell of 1.02 nm² by 25 Å, with a dipole correction. Its k-mesh is 2×2 shifted for structures and 3×3 shifted for energies, which are extrapolated from a Gaussian smearing of 0.2 eV. Each energy had a search for lower electronic states. rev-vdW-DF2's also tested for a magnet, and the other methods have spin only where it found one. In a bond or a structure the slab's atoms are marked (s) and the layer's (l), and z is from the slab's highest atom under the layer alone. Atoms count as bonded within 1.22 times the sum of their covalent radii plus 0.1 Å, and hollows of different stacking aren't told apart. Wavenumbers are with the slab held still, so by the reduced mass the stretch of a bond to one of its atoms is too low, by up to about half where that atom is much the lighter. The layer is held still too, so the stretch of a heavy atom's bond to one of its light atoms can be several times too low. The layer's copies are spectators, and whatever the equation names is added to them. Every structure has that same count, which stay whole on the slab but are arranged anew, and its energy is taken against the layer alone, as its own search arranged it, which needn't be the lowest way. What is added can squeeze the spectators into the rest of a small cell, which can cost more than on a wide face at this coverage. Only a metal atom that is added, bare or in a complex, may bond to spectators, and not if one of its ligands is their like. Any other bond to one counts as another species, and so as another step. Whether such a layer would form, or last at a process's temperature, isn't tested here. Each reactant and product is at its lowest found, in a cell of its own with the whole layer.", "the_layer_alone_in_rev-vdW-DF2": {"copies_by_their_bonds": {"P to 1 Ru": 3}}, "search": "The learned potential PET-MAD began 18 scans and 40 guesses with the bonds half made, tried tops in 64 further arrangements of the spectators, and refined the lowest. DFT tried 3 of its lowest paths, and a lower one may exist. Moves between sites, of the spectators too, are taken to be faster than the step.", "known_errors": ["Against 15 barriers of small molecules on Ru, Rh, Ir and NiAl, derived from measurements (three are those of functionals that match molecular beams, one of them RPBE), the mean absolute error was 0.41 eV (46% of the mean size) in rev-vdW-DF2, 0.50 (55%) in r²SCAN+rVV10, 0.35 (39%) in optB88-vdW and 0.16 (18%) in RPBE. On average rev-vdW-DF2 put the 7 from the gas 0.56 eV (77%) too low, the 5 splittings on the surface 0.29 eV (31%) too low and the 3 recombinations 0.28 eV (22%) too high. In rev-vdW-DF2, 29 differences between them of over 0.2 eV (0.87 on average) were 58% off, and 86% had the right sign. So rev-vdW-DF2 missed our pass mark (0.2 eV and 25%, with differences under 50% off and 85% right in sign). RPBE met it. Trends between faces are barely tested. No measured case had a halogen, a precursor or a large ligand, or was on Mo or a silicide.", "That check is of clean faces. Among spectators only two values were checked, water's binding among O on Ru and CO's barrier to burning among O on Rh (with 0.44 of a layer, against the measured 0.5), and the mean absolute error was 0.18 eV (20% of the mean size) in rev-vdW-DF2, 0.33 (37%) in r²SCAN+rVV10, 0.18 (21%) in optB88-vdW and 0.27 (30%) in RPBE. These are too few for a pass.", "A lower arrangement may exist. A fragment that is no step's reactant has seldom had such a start.", "Of 161 random states and tops on covered faces, a search twice as long from another seed found one lower by over 0.1 eV for 29 (18%), by 1.12 eV at most, and only a higher one for 25. It found one for 1 of the 2 that had none.", "In 14 random cases with no spin in the narrower cells, VASP's r²SCAN+rVV10 gave the saddles' heights over their two ends within 0.008 eV of this program's on average (1.0% of their mean size), and 0.04 eV at worst."], "outcome": "The top is a saddle that was converged on DFT's forces, with a negative curvature along its mode. DFT relaxations from its two sides gave the structures before and after it. Those could stop at 0.05 eV/Å, so either may be a shelf and no true minimum.", "top_above_the_reactants_eV": {"covered": {"rev-vdW-DF2": 0.79, "r²SCAN+rVV10": 0.83, "optB88-vdW": 0.84, "RPBE": 0.99, "range": "0.20 eV, 23% of their mean size (0.05 eV without RPBE)"}, "clean": {"rev-vdW-DF2": 0.7, "r²SCAN+rVV10": 0.75, "optB88-vdW": 0.75, "RPBE": 0.87}}, "top_above_the_free_molecule_eV": {"covered": {"rev-vdW-DF2": -0.3, "r²SCAN+rVV10": -0.41, "optB88-vdW": -0.38, "RPBE": 0.96, "range": "1.37 eV, 267% of their mean size (0.11 eV without RPBE)", "signs": "differ, but only by RPBE's"}, "clean": {"rev-vdW-DF2": -0.22, "r²SCAN+rVV10": -0.36, "optB88-vdW": -0.22, "RPBE": 0.84}}, "rise_of_the_top_from_the_clean_face_eV": {"rev-vdW-DF2": -0.09, "r²SCAN+rVV10": -0.05, "optB88-vdW": -0.16, "RPBE": 0.12, "range": "0.28 eV, 267% of their mean size (0.11 eV without RPBE)", "signs": "differ, but only by RPBE's"}, "rates": {"about": "By transition-state theory, at kT/h over the highest in free energy of the top and the two sides, with no tunnelling, diffusion or count of equivalent paths. Where two fragments meet, a constant is per site, and is to be multiplied by both coverages. The adsorbate's atoms vibrate harmonically on a rigid slab, with imaginary modes and those under 50 cm⁻¹ raised to that, which understates the entropy of what is loosely bound. They leave out the layer's own vibrations and the entropy of its arrangements. The products apart have no energy here, so no rise to them is counted.", "°C": [200, 300, 400], "forward": {"rev-vdW-DF2_zero_point_change_to_the_top_eV": -0.25, "rev-vdW-DF2_prefactor_over_the_top_at_300_°C_per_s": "2.6e+12", "log10_rate_constant_per_s": {"rev-vdW-DF2": [6.6, 7.7, 8.4], "r²SCAN+rVV10": [6.1, 7.3, 8.1], "optB88-vdW": [6.0, 7.2, 8.0], "RPBE": [4.5, 5.9, 6.9], "range": [2.1, 1.8, 1.5], "range_without_RPBE": [0.6, 0.5, 0.4]}}, "from_the_gas": {"about": "Of an ideal gas that is trapped at every collision, and then either leaves or takes this step, on 15 sites a nm². It assumes a free way to where the path begins, which may be a ready hole in the layer, so the real chance may be orders of magnitude lower.", "collisions_per_site_and_s_at_10_Pa": [10000.0, 9500.0, 8700.0], "log10_chance_per_collision_if_the_way_in_is_free": {"rev-vdW-DF2": [0.0, -0.2, -0.5], "r²SCAN+rVV10": [0.0, 0.0, -0.1], "optB88-vdW": [0.0, -0.1, -0.2], "RPBE": [-12.5, -11.0, -9.8], "range": [12.5, 11.0, 9.7], "range_without_RPBE": [0.0, 0.2, 0.4]}}}, "in_rev-vdW-DF2": {"apart": {"CH3CH(CH3)OH*": "O to 1 Ru", "H*": "H to 3 Ru"}, "along_the_path": {"before": {"eV_against_the_top_on_the_structures_mesh": -0.78, "parting_O11–H12_Å": 0.98, "bonded": "O to 1 Ru"}, "top": {"eV_against_the_top_on_the_structures_mesh": 0.0, "parting_O11–H12_Å": 1.44, "bonded": "O to 1 Ru; H to 1 Ru"}, "after": {"eV_against_the_top_on_the_structures_mesh": -0.78, "parting_O11–H12_Å": 3.24, "bonded": "O to 1 Ru; H to 3 Ru"}}, "at_the_top": {"bonds_to_the_slab_Å": {"O11–Ru(s)": [2.09], "H12–Ru(s)": [1.91]}, "own_bonds_Å": {"C1–C5": 1.52, "C5–C7": 1.52, "C5–O11": 1.43}, "bader_charge_e": -0.27, "bader_charges_e": {"C1": 0.03, "C5": 0.48, "C7": 0.02, "O11": -0.94}, "work_function_eV": {"the_layer_alone": 5.68, "with_it": 5.24}, "wavenumbers_cm-1": "1142i 56 74 93 139 173 211 232 281 390 436 534 611 799 831 882 897 918 1069 1111 1134 1250 1269 1336 1357 1389 1411 1429 1436 2499 2817 2950 2978 3018 3032 3035", "to_the_nearest_spectators_Å": ["H3–F(l) 2.72", "H6–F(l) 2.74", "H9–F(l) 2.74"], "structure_Å": "C1 0.00 0.00 3.89; H2 -0.24 -0.89 4.50; H3 -0.94 0.43 3.51; H4 0.49 0.75 4.53; C5 0.92 -0.37 2.74; H6 0.39 -1.14 2.09; C7 2.24 -0.97 3.19; H8 2.86 -1.23 2.31; H9 2.08 -1.88 3.78; H10 2.81 -0.24 3.78; O11 1.17 0.79 1.94; H12 0.02 1.26 1.22; Ru(s) 1.57 0.56 -0.09; Ru(s) -1.18 0.57 -0.10; F(l) -3.40 -0.63 3.04; F(l) -0.03 -3.67 3.08; F(l) 3.04 -4.34 3.06"}}, "doubts": ["The barrier to getting through the layer from the gas has no estimate here, and may be what limits this step."], "run_times": ["a search for a fragment's layers with the learned potential PET-MAD (96 atoms): 1,696 s on 16 vCPUs (AMD EPYC).", "anneals by molecular dynamics, and relaxations with a learned potential, and not DFT (76 atoms): 89 s on one shared H100.", "relaxations with a learned potential, and not DFT (76 atoms): 2 s on one shared H100.", "rev-vdW-DF2 relaxation of a slab in our DFT code, 4 runs (76 atoms): 71 to 138 s each on 16 vCPUs (AMD EPYC).", "rev-vdW-DF2 single point on a slab in our DFT code, with a search for lower electronic states, 4 runs (76 to 88 atoms): 37 to 667 s each on 16 vCPUs (AMD EPYC, Intel Xeon).", "a search for a fragment's poses with the learned potential PET-MAD (76 atoms): 499 s on 16 vCPUs (AMD EPYC).", "a search for a step's saddles with the learned potential PET-MAD, 2 runs (76 to 88 atoms): 383 to 1,428 s each on 16 vCPUs (AMD EPYC, Intel Xeon).", "a search for a fragment's poses among spectators with the learned potential PET-MAD (88 atoms): 333 s on 16 vCPUs (AMD EPYC).", "rev-vdW-DF2 search for a saddle and its ends in our DFT code, with the learned potential PET-MAD choosing the steps (88 atoms): 1,496 s on 16 vCPUs (Intel Xeon).", "r²SCAN+rVV10 single point on a slab in our DFT code, with a search for lower electronic states, 2 runs (76 to 88 atoms): 176 to 403 s each on 16 vCPUs (AMD EPYC, Intel Xeon).", "optB88-vdW single point on a slab in our DFT code, with a search for lower electronic states, 2 runs (76 to 88 atoms): 54 to 113 s each on 16 vCPUs (AMD EPYC, Intel Xeon).", "RPBE single point on a slab in our DFT code, with a search for lower electronic states, 2 runs (76 to 88 atoms): 43 to 61 s each on 16 vCPUs (AMD EPYC).", "rev-vdW-DF2 force constants of an adsorbate by finite differences in our DFT code, 2 runs (88 atoms): 543 to 904 s each on 16 vCPUs (AMD EPYC)."]}